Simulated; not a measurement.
{"formula": "Sr4CaO5", "space_group": "I4/m", "property": "dielectric response", "method": {"name": "r²SCAN perturbation theory, at 0 K", "program": "dft", "known_error": "In our tests against measurements, in r²SCAN, electronic permittivities of main-group and closed-shell compounds were typically 4% too high (65 crystals), and static ones under 20 were 4% off (85, mostly measured at room temperature)."}, "notes": ["The indices and the reflectance, at normal incidence, hold well below the gap and above the vibrations, and the polarisability is by Clausius and Mossotti's relation. A single permittivity is a mean over directions, and the single index and the reflectance follow from the mean electronic permittivity. The principal indices are listed lowest first, and the birefringence is their spread.", "Tensors have x along a and y in the plane of a and b, and a Born tensor is that of the atom at its site's listed position, with a row for each direction of the field. An element's sites are numbered in the structure's order.", "The listed frequencies are harmonic, at Γ and transverse, with each degenerate set given once. Stability away from Γ wasn't calculated.", "The remaining notes are on the crystal's structure and ground state.", "The gap in r²SCAN is typically 20 to 30% too narrow, by our tests."], "values": {"static_permittivity": 19.3, "electronic_permittivity": 3.52, "ionic_permittivity": 15.8, "refractive_index": 1.88, "principal_refractive_indices": [1.877, 1.877, 1.877], "birefringence": 0.001, "reflectance_below_the_gap": 0.093, "electronic_polarisability_Å3_per_formula_unit": 18.0, "static_permittivity_tensor": [[17.5, 0, 0], [0, 17.5, 0], [0, 0, 23.0]], "electronic_permittivity_tensor": [[3.52, 0, 0], [0, 3.52, 0], [0, 0, 3.52]], "born_charges_e": [{"site": "Sr", "mean": 2.42, "tensor": [[2.42, 0.05, 0], [0.05, 2.42, 0], [0, 0, 2.43]]}, {"site": "Ca", "mean": 2.3, "tensor": [[2.33, 0, 0], [0, 2.33, 0], [0, 0, 2.24]]}, {"site": "O1", "mean": -2.39, "tensor": [[-2.44, 0.02, 0], [-0.02, -2.44, 0], [0, 0, -2.27]]}, {"site": "O2", "mean": -2.4, "tensor": [[-2.43, -0.03, 0], [-0.02, -2.36, 0], [0, 0, -2.43]]}], "infrared_active_frequencies_cm-1": [130, 144, 210, 211, 229, 292, 312, 377], "permittivity_that_each_adds": [3.74, 0.57, 7.15, 1.93, 1.09, 0.81, 0.42, 0.09], "other_optical_frequencies_cm-1": [132, 138, 153, 157, 185, 190, 243, 289, 292, 295, 345, 373], "highest_polar_longitudinal_frequency_cm-1": 493}, "structure": {"cell": {"a": 8.044, "c": 5.101}, "sites": [["Sr", "8h", 0.2021, 0.3995, 0], ["Ca", "2a", 0, 0, 0], ["O", "2b", 0, 0, 0.5], ["O", "8h", 0.0952, 0.7102, 0]], "relaxed_in": "r²SCAN", "starting_structure": "a calculated one from the Alexandria database"}, "ground_state": {"method": "r²SCAN", "program": "dft", "energy_above_hull_meV_per_atom": 20, "magnetic_order": "none"}, "notes_on_the_results": {"notes": ["Of the 15.8 that the ions add to the mean permittivity, 7.15 comes from the vibration at 210 cm⁻¹ (kinetic energy 71% O, 16% Ca and 13% Sr), 3.74 from that at 130 cm⁻¹ (50% O and 50% Ca) and 1.93 from that at 211 cm⁻¹ (46% O, 29% Ca and 24% Sr). The polar vibrations' mean frequency, weighted by what each adds and taken over inverse squares, is 179 cm⁻¹.", "The lowest optical vibration's kinetic energy is 50% O and 50% Ca, and the highest one's 95% O.", "The structure's symmetry forbids piezoelectricity."]}, "run_times": {"this_property": ["r²SCAN DFPT Γ-point phonons, permittivity and Born charges with their ground state (10 atoms, 48 k-points, further k-points of its own for the field's response): 15 s on 16 vCPUs (AMD EPYC)."]}}